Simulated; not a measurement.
{"formula": "TaRh4Pt2", "space_group": "P1", "property": "Bader charges", "method": {"name": "r²SCAN, with Bader's analysis of the density", "program": "our DFT code", "known_error": "In our tests on over 100 crystals, our DFT code's and VASP's mean charges of an element differed by 0.01 e in the median, and by about 0.3 e at most, in perchlorates, where our DFT code's match a calculation with all the electrons."}, "notes": ["Sites are numbered by element in the order of the structure's list, and are given only where an element's atoms differ by 0.05 e or more.", "A Bader charge is not an oxidation state: in a salt it's usually smaller, and in an alloy it also counts how the atoms share the space.", "Our own script averages the atoms' charges, and gives any maximum of the density on a bond between two like atoms of a non-metal or metalloid to those atoms.", "Electrons between the atoms, as in an electride, count as an atom's unless the density has a maximum there.", "The values leave out spin–orbit coupling."], "structure": {"cell": {"a": 5.481, "b": 6.134, "c": 7.273, "alpha": 65.07, "beta": 67.85, "gamma": 77.12}, "sites": [["Ta", "1a", 0, 0, 0], ["Ta", "1a", 0.3587, 0.7095, 0.4334], ["Rh", "1a", 0.066, 0.1408, 0.2931], ["Rh", "1a", 0.1357, 0.2909, 0.578], ["Rh", "1a", 0.2188, 0.4214, 0.8548], ["Rh", "1a", 0.4289, 0.866, 0.7102], ["Rh", "1a", 0.6424, 0.296, 0.5633], ["Rh", "1a", 0.7164, 0.4198, 0.8618], ["Rh", "1a", 0.7856, 0.5826, 0.1403], ["Rh", "1a", 0.8637, 0.7104, 0.423], ["Pt", "1a", 0.2882, 0.5737, 0.1363], ["Pt", "1a", 0.494, 0.005, 0.0047], ["Pt", "1a", 0.5733, 0.1337, 0.2926], ["Pt", "1a", 0.9291, 0.8452, 0.7162]], "relaxed_in": "r²SCAN", "starting_structure": "a calculated one from the Alexandria database"}, "values": {"mean_charges_e": {"Ta": 1.71, "Rh": -0.15, "Pt": -0.56}, "charges_of_unlike_sites_e": {"Rh1": -0.14, "Rh2": -0.19, "Rh3": -0.17, "Rh4": -0.15, "Rh5": -0.09, "Rh6": -0.05, "Rh7": -0.14, "Rh8": -0.26, "Pt1": -0.54, "Pt2": -0.59, "Pt3": -0.52, "Pt4": -0.58}, "mean_basin_volumes_Å3": {"Ta": 11.7, "Rh": 14.4, "Pt": 16.6}}, "ground_state": {"method": "r²SCAN", "program": "our DFT code", "energy_above_hull_meV_per_atom": 34, "magnetic_order": "none"}, "run_times": {"this_property": ["Our DFT code, r²SCAN single point with Bader charges (14 atoms, 432 k-points): 83 s on 16 vCPUs (Intel Xeon)."]}}